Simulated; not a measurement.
{"formula": "Zr6RuIr", "space_group": "I4/mmm", "property": "Mössbauer parameters", "of": {"nucleus": "99Ru"}, "method": {"name": "r²SCAN", "program": "dft", "known_error": "In our tests its isomer shifts missed 11 measured ones by 0.06 mm/s on average, of a range of 1.9."}, "notes": ["The parameters are for atoms at rest. Velocities are for the γ ray of 89.4 keV. The coupling is eQVzz, for the excited level's tabulated quadrupole moment Q of +231 mb (Stone, IAEA, INDC(NDS)-0833, 2021).", "The isomer shift is against Ru metal, from the density at the nucleus by a straight line that is fitted to the measured shifts of 11 sites. Four of those are complex ions, which we calculated in salts of our own choice. We haven't compared this nucleus's calculated couplings with measured ones.", "Spin–orbit coupling is left out, which can move the gradients at and beside Ir. In our tests it moved some heavy elements' by next to nothing, and Bi's in Bi₂Se₃ by over half."], "values": {"sites": {"Ru": {"isomer_shift_mm_per_s": -0.1, "quadrupole_coupling_mm_per_s": -0.21, "Vzz_1e21_V_per_m2": -2.66, "asymmetry": 0, "Vzz_axis": "along c"}}}, "structure": {"cell": {"a": 4.651, "c": 14.941}, "sites": [["Zr", "4e", 0, 0, 0.249], ["Zr", "8g", 0, 0.5, 0.1089], ["Ru", "2a", 0, 0, 0], ["Ir", "2b", 0, 0, 0.5]], "relaxed_in": "r²SCAN", "starting_structure": "a calculated one from the Alexandria database"}, "ground_state": {"method": "r²SCAN", "program": "dft", "energy_above_hull_meV_per_atom": 73, "magnetic_order": "none"}, "notes_on_the_results": {"notes": ["By Löwdin's projections, Ru's d orbitals hold 7.45 electrons, and dxy + dx²−y² − (dxz + dyz)/2 − dz² is +0.05, with z along the axis of Vzz. These counts move charge from anions to cations, so they compare only between sites with like neighbours, and to about 0.03 electron. A positive imbalance makes Vzz more positive, but uneven p orbitals, which aren't counted, often outweigh it."]}, "run_times": {"this_property": ["r²SCAN single point with electric field gradients (8 atoms, 2,700 k-points): 13 s on 16 vCPUs (AMD EPYC).", "r²SCAN single point with electric field gradients (8 atoms, 1,200 k-points): 22 s on 4 vCPUs (AMD EPYC).", "r²SCAN single point (8 atoms, 576 k-points): 18 s on 4 vCPUs (AMD EPYC).", "Together these used 6.1 vCPU-minutes."]}}